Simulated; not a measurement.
{"formula": "Tl2CrUSe4", "space_group": "P2/m", "property": "relaxed structure and formation energy", "method": {"name": "r²SCAN+rVV10", "program": "dft", "known_error": "On compounds of Pa to Cm in our tests, with or without rVV10, it missed over 50 measured formation enthalpies by 0.07 to 0.08 eV per atom and 147 volumes by 2.2% on average. Its competing phases and elements may have used any of our builds. Put on one zero, their energies agreed within 0.13 meV per atom in nine of ten, but about one magnetic run in fifty ended in another state."}, "notes": ["A learned potential took the relaxation's first steps, and DFT finished it. No distortion of lower symmetry was looked for, except any that an order of spins or orbitals brings, so the crystal may be unstable against one.", "The values with spin–orbit coupling rest on a further run, with no atom moved and the spins started along c. All the others leave it out. With Pa to Cm we haven't tested the coupling's effect on the formation energy against measurement, and it can differ much between functionals and between programs.", "The hull is built from a list of measured and predicted phases of these elements, in the same method. Most of those were relaxed by a learned potential and then loosely by DFT, which in a few left the potential's cell as it was.", "In our tests the cohesive energies of 22 transition metals missed by 0.4 eV per atom on average, and a compound carries its elements' errors in proportion.", "In our tests the cohesive energies of Th to Cm missed by up to 1 eV per atom.", "Without spin–orbit coupling, which lowers free atoms of Tl, Pb, Bi and Po, the cohesive energy is too high.", "The states at the Fermi level are averaged over about 0.1 eV.", "A label such as Tl1 counts that element's sites, in the structure's order.", "Our list of phases has no other structure of this formula, so none was compared.", "A partly filled 5f shell has several states in r²SCAN, and a calculation can end in one that is up to 0.1 eV per atom above the lowest, with another gap and another ranking of the magnetic orders.", "The moments on uranium are the spins alone, without the orbital moment, which opposes the spin and is usually as large or larger. The real moments on uranium, and their order, may be quite different, or they may vanish.", "Uranium has no stable isotope, so this crystal is radioactive.", "Without a U, r²SCAN+rVV10 can turn an insulating sulfide or selenide with moments into a metal, as r²SCAN did GaV₄S₈ in our tests, though most such metals had no gap in HSE06 either.", "r²SCAN+rVV10 can give a metal moments that are too large, or that the real one lacks, and can choose the wrong order."], "caution": "Some of these results are doubtful; see the notes after them.", "structure": {"cell": {"a": 6.754, "b": 4.017, "c": 7.865, "beta": 91.62}, "sites": [["Tl", "1a", 0, 0, 0], ["Tl", "1e", 0.5, 0.5, 0], ["Cr", "1c", 0, 0, 0.5], ["U", "1h", 0.5, 0.5, 0.5], ["Se", "2m", 0.3195, 0, 0.7022], ["Se", "2n", 0.1373, 0.5, 0.3108]], "relaxed_in": "r²SCAN+rVV10", "before_relaxation": {"source": "a calculated one from the Alexandria database", "space_group": "P2/m", "cell": {"a": 6.606, "b": 3.992, "c": 8.187, "beta": 91.99}, "sites": [["Tl", "1a", 0, 0, 0], ["Tl", "1e", 0.5, 0.5, 0], ["Cr", "1c", 0, 0, 0.5], ["U", "1h", 0.5, 0.5, 0.5], ["Se", "2m", 0.3249, 0, 0.6958], ["Se", "2n", 0.1376, 0.5, 0.3167]]}}, "values": {"formation_energy_eV_per_atom": -0.907, "energy_above_hull_meV_per_atom": 60, "cohesive_energy_eV_per_atom": 4.07, "band_gap_eV": 0.0, "states_at_fermi_level_per_eV_per_atom": 0.29, "unenhanced_sommerfeld_coefficient_mJ_per_K2_per_mol_of_atoms": 0.68, "density_g_per_cm3": 7.9, "volume_Å3_per_atom": 26.66, "magnetic_order": "ferromagnetic", "kind_of_order_is_decided_in_this_method": true, "net_moment_μB_per_formula_unit": 5.98, "formation_energy_with_spin_orbit_eV_per_atom": -0.874, "band_gap_with_spin_orbit_eV": 0.0, "states_at_fermi_level_with_spin_orbit_per_eV_per_atom": 0.36, "dimensions_of_bonding": 3, "is_polar": false, "nearest_neighbours_Å": {"Cr–Se": 2.64, "U–Se": 2.83, "Tl–Se": 3.23}, "neighbours": {"Tl1": "6 Se (2 at 3.23 and 4 at 3.28 Å)", "Tl2": "6 Se (4 at 3.29 and 2 at 3.51 Å) [TlSe₆ octahedron, angles 75 to 105°]", "Cr": "6 Se (2 at 2.64 and 4 at 2.68 Å) [CrSe₆ octahedron, angles 83 to 97°]", "U": "6 Se (2 at 2.83 and 4 at 2.86 Å) [USe₆ octahedron, angles 85 to 95°]", "Se1": "1 Cr at 2.64 Å, 2 U at 2.86 Å and 3 Tl (1 at 3.23 and 2 at 3.29 Å)", "Se2": "2 Cr at 2.68 Å, 1 U at 2.83 Å and 3 Tl (2 at 3.28 and 1 at 3.51 Å)"}, "shortest_distances_of_other_pairs_Å": {"Tl–Tl": 3.93, "Cr–U": 3.93, "Tl–Cr": 3.93, "Tl–U": 3.93}, "lowest_mixture_of_other_formulas": [{"formula": "CrUSe3", "space_group": "Cmcm", "share_of_atoms": 0.417, "formation_energy_eV_per_atom": -1.265, "structure_is_by_analogy": true}, {"formula": "Tl4USe4", "space_group": "C2/m", "share_of_atoms": 0.375, "formation_energy_eV_per_atom": -0.854, "structure_is_from": "Alexandria"}, {"formula": "TlCrSe2", "space_group": "P-3m1", "share_of_atoms": 0.167, "formation_energy_eV_per_atom": -0.72, "structure_is_by_analogy": true}, {"formula": "Tl", "share_of_atoms": 0.042}], "energy_above_that_mixture_meV_per_atom": 60}, "notes_on_the_results": {"notes": ["Through its 6 Se, Tl1 shares faces with 2 Cr, edges with 6 Tl, and corners with 4 Cr and 8 U. Through its 6 Se, Tl2 shares faces with 2 U, edges with 6 Tl, and corners with 8 Cr and 4 U. Through its 6 Se, Cr shares faces with 2 Tl, edges with 2 Cr and 4 U, and corners with 12 Tl. Through its 6 Se, U shares faces with 2 Tl, edges with 4 Cr and 2 U, and corners with 12 Tl.", "The formation energy is relative to hcp Tl, antiferromagnetic bcc Cr, α-U and trigonal Se.", "It has no gap, as the valence and conduction bands overlap, by at least 0.63 eV. r²SCAN puts the filled 5f levels of uranium too high and the empty ones too low, which can close a gap, and then makes its magnetic order unreliable.", "With spin–orbit coupling it has no gap, as the valence and conduction bands, of both spins together, overlap by at least 0.49 eV. Without it there is none, as they overlap by at least 0.63 eV. The two overlaps come from different k-points, so a change in them needn't all be the coupling's."]}, "run_times": {"relaxation_and_ground_state": ["The learned potential PET-OMat, first guess at the structure, which DFT may not use (8 atoms): 8 s on 4 vCPUs (AMD EPYC).", "r²SCAN+rVV10 single point (8 atoms, 48 k-points, spin-polarised): 14 s on 4 vCPUs (AMD EPYC).", "r²SCAN+rVV10 single point, 2 runs (16 atoms, spin-polarised, light settings): 15 s (105 k-points) and 16 s (100 k-points) on 16 vCPUs (AMD EPYC).", "r²SCAN+rVV10 relaxation, 5 runs (spin-polarised): from 3.4 min (8 atoms, 420 k-points, 6 steps) to 36 min (32 atoms, 108 k-points, 4 steps) on 16 vCPUs, summing to 58 min.", "r²SCAN+rVV10 single point, 13 runs (spin-polarised, light settings): from 30 s (8 atoms, 216 k-points) to 7.3 min (16 atoms, 100 k-points) on 16 vCPUs, summing to 29 min.", "r²SCAN+rVV10 single point with band energies, 2 runs (8 atoms, 432 k-points, spin-polarised): 69 s (bands at 54 k-points) and 70 s (bands at 294 k-points) on 16 vCPUs (AMD EPYC).", "r²SCAN+rVV10 single point with density of states (8 atoms, 105 k-points, 840-point k-mesh for the density of states, spin-polarised): 4.0 min on 16 vCPUs (Intel Xeon).", "r²SCAN+rVV10+SOC single point with density of states (8 atoms, 105 k-points, 840-point k-mesh for the density of states): 67 s on 16 vCPUs (Intel Xeon).", "r²SCAN+rVV10+SOC single point with band energies (8 atoms, 105 k-points, bands at 20 k-points): 18 s on 16 vCPUs (AMD EPYC).", "Together these used 25 vCPU-hours."]}}